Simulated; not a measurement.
{"formula": "Li2CdPb", "space_group": "Fm-3m", "property": "band gap", "method": {"name": "HSE06, without phonons or spin–orbit coupling", "program": "dft", "known_error": "In our tests HSE06 closed several narrow gaps, of up to 0.3 eV, and an optical one of 0.75 eV. A zero can also be false where the real crystal has a lower symmetry."}, "structure": {"cell": {"a": 6.798}, "sites": [["Li", "8c", 0.25, 0.25, 0.25], ["Cd", "4a", 0, 0, 0], ["Pb", "4b", 0.5, 0.5, 0.5]], "relaxed_in": "r²SCAN", "starting_structure": "a calculated one from the Materials Project"}, "values": {"band_gap_eV": 0.0, "band_gap_with_spin_orbit_eV": null}, "ground_state": {"method": "r²SCAN", "program": "dft", "energy_above_hull_meV_per_atom": 11, "band_gap_eV": 0.0, "band_gap_with_spin_orbit_eV": 0.0, "magnetic_order": "none"}, "notes_on_the_results": {"notes": ["HSE06 with spin–orbit coupling wasn't run, since so plain a metal would have no gap with it either.", "The remaining notes are on the crystal's structure and ground state.", "Spin–orbit coupling takes the ground state's density of states at the Fermi level from 0.30 to 0.24 per eV per atom."]}, "run_times": {"this_property": ["HSE06 single point with band energies (4 atoms, 6×6×6 k-mesh, bands at 1 k-point): 9 s on 16 vCPUs (AMD EPYC)."]}}